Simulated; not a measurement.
{"formula": "CrFeRu2", "space_group": "P4/mmm", "property": "optical response and colour of a metal", "method": {"name": "r²SCAN", "program": "dft", "known_error": "In our tests on 21 metals, its reflectance near 633 nm missed the measured one by 4 percentage points in the median, but by 19 to 28 in copper, TiN and AuAl₂, and in an earlier test by 38 in VN."}, "notes": ["The spectrum is that of independent particles, without local fields or spin–orbit coupling. The free electrons' damping isn't calculated, but taken as 0.1 eV. The transitions between bands are smeared by 0.1 eV, and their lifetimes, which would smooth peaks and dips, are left out.", "A reflectance is a flat surface's at normal incidence, and the colour is that of its mirror reflection in daylight. They and ε are means over polarisations. The film is free-standing and has that mean ε, and the sunlight is AM1.5G. The sphere is far smaller than the wavelength, and a value for a range is a mean over photon energy. The dip is the lowest clear local minimum from 390 to 750 nm, and its place is only rough.", "These are the figures of the magnetic order that is given, and can change much with that order. The plasma energy and colour can be far off if the moments are false.", "The lowest plasmon is taken as the first energy at which ε₁ rises through zero with an ε₂ under 2, or under 5 if that zero is sharp. The strongest peak of energy loss can lie far higher. Over 8 eV ε₁ often grazes zero, so the plasmon can be many eV wide, and another zero could have counted. Its energy hasn't been tested against measurement.", "The remaining notes are on the crystal's structure and ground state.", "r²SCAN puts the magnetic metals Cr, Fe and Co too low in energy beside many of their compounds, so one that has been made can seem unstable, most of all where that element is among its competing phases.", "r²SCAN can give a metal moments that are too large, or that the real one lacks, and can choose the wrong order."], "values": {"unscreened_plasma_energy_of_free_electrons_eV": 6.46, "least_unscreened_plasma_energy_over_polarisations_eV": 6.03, "polarisation_of_plasmon_and_onset": "none, as they are those of the mean ε", "lowest_plasmon_eV": 9.63, "interband_onset_eV": null, "reflectance_percent": {"450 nm": 68, "550 nm": 65, "633 nm": 64, "650 nm": 64}, "permittivity_at_633_nm": {"ε1": -2.1, "ε2": 36}, "dip_in_reflectance": {"wavelength_nm": 670, "reflectance_percent": 64}, "interband_ε2": {"0.5 eV": 105, "0.75 eV": 68, "1 eV": 46, "1.25 eV": 42, "1.5 eV": 41, "2 eV": 36, "3 eV": 25, "5 eV": 7.2}, "plasmonic_quality_−ε1/ε2_at_633_nm": 0.06, "colour_CIELAB": {"L*": 84, "a*": 1, "b*": -2, "C*": 2}, "sunlight_absorbed_by_an_opaque_piece_percent": 30, "daylight_through_a_10_nm_film_percent": 11, "width_of_hyperbolic_range_eV": 0.0, "absorption_of_a_small_sphere_in_water_um2_per_um3": {"400 to 700 nm": 7.8, "700 to 1350 nm": 3.3}, "mean_interband_ε2_from_800_to_2500_nm": 56}, "structure": {"cell": {"a": 3.783, "c": 3.64}, "sites": [["Cr", "1a", 0, 0, 0], ["Fe", "1c", 0.5, 0.5, 0], ["Ru", "2e", 0, 0.5, 0.5]], "relaxed_in": "r²SCAN", "starting_structure": "a calculated one from the Alexandria database"}, "ground_state": {"method": "r²SCAN", "program": "dft", "energy_above_hull_meV_per_atom": 99, "magnetic_order": "ferrimagnetic"}, "notes_on_the_results": {"notes": ["The free electrons' plasma energy is 6.46 eV (6.7 across c and 6.0 along c). With the transitions between bands, the lowest plasmon lies at 9.63 eV, where the mean ε₁ rises through zero and ε₂, with the free electrons' part, is 1.8.", "The mean ε₂ of the transitions between bands is already over 1 at 0.3 eV, the lowest energy that is looked at, so no onset is given. A clear window, in which it stays under 1 just above the plasmon, is looked for only where the plasmon lies under 5 eV.", "At 633 nm, by axis, ε is −5.0 + 35i across c and 3.7 + 38i along c. Depending on the polarisation, it reflects 65% across c and 62% along c, a contrast of 3 points.", "The absorption of a small sphere of it in water has no strong, clear peak between 0.5 and 5 eV, but rises to 56 μm² per μm³ by 5 eV. The sphere's plasmon needs ε₁ near −3.5 and a small ε₂.", "From 1.60 eV to 2.16 eV, ε₁ is negative for one polarisation and positive for another. But to count as hyperbolic it has to be larger in size than ε₂ in both, and no such range is 0.05 eV wide. Within that stretch it comes nearest at 1.76 eV, where ε is −7.6 + 33i across c and 4.8 + 36i along c."]}, "run_times": {"this_property": ["r²SCAN single point with independent-particle optics (4 atoms, 3,888 k-points, 972-point k-mesh for the optics, 71 bands, k·p interpolation between the k-points, spin-polarised): 90 s on 4 vCPUs (AMD EPYC)."]}}